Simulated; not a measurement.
{"formula": "NbS2", "space_group": "R-3m", "property": "relaxed structure and formation energy", "method": {"name": "r²SCAN+rVV10", "program": "dft", "known_error": "On layered crystals in our tests, it missed measured formation enthalpies by 0.08 eV per atom and volumes by 1.9% on average. Its competing phases and elements may have used any of our builds. Put on one zero, their energies agreed within 0.13 meV per atom in nine of ten, but about one magnetic run in fifty ended in another state."}, "notes": ["A learned potential took the relaxation's first steps, and DFT finished it. No distortion of lower symmetry was looked for, except any that an order of spins or orbitals brings, so the crystal may be unstable against one.", "The hull is built from a list of measured and predicted phases of these elements, in the same method. Most of those were relaxed by a learned potential and then loosely by DFT, which in a few left the potential's cell as it was.", "In our tests the cohesive energies of 22 transition metals missed by 0.4 eV per atom on average, and a compound carries its elements' errors in proportion.", "The states at the Fermi level are averaged over about 0.1 eV.", "A label such as S1 counts that element's sites, in the structure's order.", "A crystal with this formula and space group has been made, but this one began from another, predicted structure, and needn't have the same arrangement of atoms.", "The formation energy is relative to bcc Nb and orthorhombic S₈."], "structure": {"cell": {"a": 3.374, "c": 36.021}, "sites": [["Nb", "6c", 0, 0, 0.0822], ["S", "6c", 0, 0, 0.2087], ["S", "6c", 0, 0, 0.3731]], "relaxed_in": "r²SCAN+rVV10", "before_relaxation": {"source": "a calculated one from the Alexandria database", "space_group": "R-3m", "cell": {"a": 3.385, "c": 39.124}, "sites": [["Nb", "6c", 0, 0, 0.0821], ["S", "6c", 0, 0, 0.2116], ["S", "6c", 0, 0, 0.3759]]}}, "values": {"formation_energy_eV_per_atom": -1.179, "energy_above_hull_meV_per_atom": 46, "cohesive_energy_eV_per_atom": 5.49, "band_gap_eV": 0.0, "states_at_fermi_level_per_eV_per_atom": 0.64, "unenhanced_sommerfeld_coefficient_mJ_per_K2_per_mol_of_atoms": 1.52, "density_g_per_cm3": 4.41, "volume_Å3_per_atom": 19.73, "magnetic_order": "none", "dimensions_of_bonding": 2, "is_polar": false, "nearest_neighbours_Å": {"Nb–S": 2.48}, "neighbours": {"Nb": "6 S at 2.48 Å [NbS₆ octahedron, angles 86 to 94°]", "S1": "3 Nb at 2.48 Å", "S2": "3 Nb at 2.48 Å"}, "shortest_distances_of_other_pairs_Å": {"Nb–Nb": 3.37}, "lowest_mixture_of_other_formulas": [{"formula": "Nb25S48", "space_group": "Cm", "share_of_atoms": 0.901, "formation_energy_eV_per_atom": -1.252, "structure_is_from": "the Materials Project"}, {"formula": "NbS3", "space_group": "P2_1/m", "share_of_atoms": 0.099, "formation_energy_eV_per_atom": -0.973, "structure_is_from": "the Materials Project"}], "energy_above_that_mixture_meV_per_atom": 45}, "measured": ["Measured on NbS2 (phase not stated): Sommerfeld coefficient 3.57 mJ/(K²·mol of atoms).", "Measured on NbS2 (phase not stated): band gap 0 eV (a metal, no gap).", "Measured on NbS2 (P63/mmc): band gap 0 eV (a metal, no gap).", "Measured on NbS2 (phase not stated): cohesive energy 5.68 eV per atom.", "Measured on NbS2 (phase not stated): density 4.4 g/cm³.", "Measured on NbS2 (rhombohedral, R3m): density 4.4 g/cm³ (298 K).", "Measured on NbS2 (phase not stated): formation enthalpy -356 kJ/mol (298.15 K)."], "notes_on_the_results": {"notes": ["Through its 6 S, Nb shares edges with 6 Nb.", "The strongest bonds, judged by their lengths, form layers, and the shortest contact between those is S–S at 3.46 Å.", "The crystal lies 46 meV per atom above another structure of this formula, one from the Materials Project in space group P6_3/mmc. That structure has a formation energy of −1.225 eV per atom and 19.4 Å³ per atom, and is listed with 6 atoms in its primitive cell. On its own mesh of k-points, that structure's gap is zero in r²SCAN+rVV10 (a full calculation may find another magnetic order, and a gap that differs by about 1 eV). The Materials Project or the COD lists a sample in that space group.", "No lower state came from starting with parallel or opposed spins."]}, "run_times": {"relaxation_and_ground_state": ["The learned potential PET-MAD, first guess at the structure, which DFT may not use (6 atoms): 12 s on 4 vCPUs (Intel Xeon).", "r²SCAN+rVV10 single point, 9 runs (6 atoms): from 8 s (392 k-points, light settings) to 17 s (289 k-points, spin-polarised, light settings) on 4 vCPUs (Intel Xeon), summing to 1.8 min.", "r²SCAN+rVV10 single point, 5 runs (12 atoms, spin-polarised, light settings): from 5 s (169 k-points) to 8 s (196 k-points) on 16 vCPUs, summing to 31 s.", "r²SCAN+rVV10 relaxation, 2 runs (6 atoms): 6 s (361 k-points, 7 steps) and 6 s (1,024 k-points, 5 steps) on 16 vCPUs (AMD EPYC).", "r²SCAN+rVV10 single point with band energies (6 atoms, 432 k-points, bands at 208 k-points): 4 s on 16 vCPUs (AMD EPYC).", "Together these used 21 vCPU-minutes."]}}